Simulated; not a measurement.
{"formula": "Bi2CrSe4Cl", "space_group": "C2/m", "property": "effective masses", "method": {"name": "r²SCAN+rVV10 without spin–orbit coupling or phonons, as the bare bands' conductivity masses, averaged over each edge's carriers at 300 K", "program": "The DFT code and BoltzTraP2 26.3.1", "known_error": "We have no test on magnets, whose masses depend strongly on the functional."}, "notes": ["A carrier's mass is the harmonic mean over directions.", "The distance to the next band is the least at one k-point, among the states within 0.1 eV of the edge.", "Spin–orbit coupling on its heavy atoms can change the masses markedly.", "The moments are held in their order, which a real crystal may have lost at 300 K. Another order, even of nearly the same energy, can halve or double a heavy mass.", "The remaining notes are on the crystal's structure and ground state.", "Without spin–orbit coupling, the gap in r²SCAN+rVV10 of a compound of Pb, Bi or Po can be far wider than the real one, as it is in PbTe and Bi₂Te₃.", "With spin–orbit coupling a gap in r²SCAN+rVV10 is usually too narrow, so it needn't be nearer the real one than the gap without.", "r²SCAN+rVV10 can choose the wrong magnetic order, or give one to a crystal that really has none."], "values": {"electron_mass_mₑ": 1.2, "electron_masses_by_direction_mₑ": {"along b": 1.0, "at 11° from a": 1.1, "at 11° from the normal to the ab plane": 1.8}, "electron_mass_within_layers_mₑ": 1.2, "electron_density_of_states_mass_mₑ": 2.1, "effective_density_of_conduction_states_at_300_K_per_cm3": 7.4e+19, "distance_to_the_next_conduction_band_of_its_spin_eV": 0.23, "hole_mass_mₑ": 0.67, "hole_masses_by_direction_mₑ": {"at 12° from [101]": 0.42, "along b": 0.65, "at 8° from [10−1]": 1.7}, "hole_mass_within_layers_mₑ": 0.52, "hole_density_of_states_mass_mₑ": 0.71, "effective_density_of_valence_states_at_300_K_per_cm3": 1.5e+19, "distance_to_the_next_valence_band_of_its_spin_eV": 0.25}, "structure": {"cell": {"a": 12.432, "b": 3.911, "c": 8.998, "beta": 116.66}, "sites": [["Bi", "4i", 0.2027, 0, 0.7272], ["Cr", "2a", 0, 0, 0], ["Se", "4i", 0.1526, 0, 0.3072], ["Se", "4i", 0.3859, 0, 0.0538], ["Cl", "2d", 0, 0.5, 0.5]], "relaxed_in": "r²SCAN+rVV10", "starting_structure": "a calculated one, made by putting other elements into a structure from the Materials Project or the Crystallography Open Database and relaxing it with the learned potential PET-OMat"}, "ground_state": {"method": "r²SCAN+rVV10", "program": "dft", "energy_above_hull_meV_per_atom": 12, "magnetic_order": "antiferromagnetic"}, "notes_on_the_results": {"notes": ["The magnetic cell is twice as large as the crystal's primitive cell. That folds the bands, so the next band can be the same one, brought from another wavevector."]}, "run_times": {"this_property": ["r²SCAN+rVV10 single point with band energies, 6 runs (16 atoms, 120 k-points, spin-polarised): from 31 s (bands at 44 k-points) to 2.4 min (bands at 320 k-points) on 16 vCPUs, summing to 7.8 min.", "BoltzTraP2, band interpolation and Boltzmann transport (16 atoms, 12 bands, 625 irreducible k-points): 31 s on 4 vCPUs (AMD EPYC).", "Together these used 2.1 vCPU-hours."]}}